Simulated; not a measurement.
{"formula": "SiTe3", "space_group": "Pnma", "property": "plasma frequency and Fermi velocity", "method": {"name": "r²SCAN+rVV10", "program": "The DFT code and BoltzTraP2 26.3.1", "known_error": "In our tests on 28 metals, its plasma frequencies missed the measured ones by 13% in the median and were mostly too high, most of all in the magnets Fe and FeSn, at 1.7 and 2.6 times the measured."}, "notes": ["BoltzTraP2 interpolated the bands from 495 irreducible k-points. The sums over the Fermi surface are at 300 K, without spin–orbit coupling. The plasma frequency is Drude's, unscreened. All electrons are taken to have one mean free path λ, which isn't calculated. Correlations that make electrons heavier are left out."], "caution": "Some of these results are doubtful; see the notes after them.", "values": {"plasma_frequency_eV": 0.51, "rms_fermi_velocity_1e5_m_per_s": 2.19, "resistivity_times_mean_free_path_1e-16_ohm_m2": 457, "lowest_plasma_frequency_eV": 0.38, "highest_plasma_frequency_eV": 0.59, "resistivity_times_mean_free_path_along_best_axis_1e-16_ohm_m2": 379, "resistivity_times_mean_free_path_along_worst_axis_1e-16_ohm_m2": 720}, "structure": {"cell": {"a": 6.456, "b": 11.274, "c": 7.327}, "sites": [["Si", "4c", 0.0143, 0.25, 0.0864], ["Te", "4c", 0.1206, 0.25, 0.4176], ["Te", "8d", 0.1395, 0.0719, 0.9069]], "relaxed_in": "r²SCAN+rVV10", "starting_structure": "a calculated one from the Alexandria database"}, "ground_state": {"method": "r²SCAN+rVV10", "program": "dft", "energy_above_hull_meV_per_atom": 73, "magnetic_order": "none"}, "notes_on_the_results": {"notes": ["The plasma frequency is 0.59 eV along a, 0.53 along b and 0.38 along c, with a root mean square of 0.51. On their own k-mesh, these sums have 0.069 states per eV and atom at the Fermi level.", "The resistivity times λ is 379 × 10⁻¹⁶ Ω m² along a, 394 along b and 720 along c, with a harmonic mean of 457.", "In this method it has few carriers, whose number rests on a slight overlap of the bands, so these figures are only rough.", "The remaining notes are on the crystal's structure and ground state.", "The ground state's bands, in r²SCAN+rVV10, touch or overlap only slightly, and that functional can close a real gap."]}, "run_times": {"this_property": ["r²SCAN+rVV10 single point with band energies, 7 runs (16 atoms, 48 k-points): from 12 s (bands at 36 k-points) to 52 s (bands at 495 k-points) on 16 vCPUs (AMD EPYC), summing to 3.7 min.", "BoltzTraP2, band interpolation and Boltzmann transport, 4 runs (16 atoms, 4 bands): from 2 s (36 irreducible k-points) to 4 s (495 irreducible k-points) on 4 vCPUs (AMD EPYC), summing to 12 s.", "Together these used 60 vCPU-minutes."]}}